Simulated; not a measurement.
{"formula": "GeAs", "space_group": "R-3m", "property": "relaxed structure and formation energy", "method": {"name": "r²SCAN+rVV10", "program": "dft", "known_error": "On layered crystals in our tests, it missed measured formation enthalpies by 0.08 eV per atom and volumes by 1.9% on average. Its competing phases and elements may have used any of our builds. Put on one zero, their energies agreed within 0.13 meV per atom in nine of ten, but about one magnetic run in fifty ended in another state."}, "notes": ["A learned potential took the relaxation's first steps, and DFT finished it. No distortion of lower symmetry was looked for, except any that an order of spins or orbitals brings, so the crystal may be unstable against one.", "The hull is built from a list of measured and predicted phases of these elements, in the same method. Most of those were relaxed by a learned potential and then loosely by DFT, which in a few left the potential's cell as it was.", "The states at the Fermi level are averaged over about 0.1 eV."], "structure": {"cell": {"a": 3.774, "c": 23.415}, "sites": [["Ge", "6c", 0, 0, 0.052], ["As", "6c", 0, 0, 0.2336]], "relaxed_in": "r²SCAN+rVV10", "before_relaxation": {"source": "a calculated one from the Alexandria database", "space_group": "R-3m", "cell": {"a": 3.832, "c": 24.476}, "sites": [["Ge", "6c", 0, 0, 0.0506], ["As", "6c", 0, 0, 0.2363]]}}, "values": {"formation_energy_eV_per_atom": -0.025, "energy_above_hull_meV_per_atom": 31, "cohesive_energy_eV_per_atom": 3.59, "band_gap_eV": 0.0, "states_at_fermi_level_per_eV_per_atom": 0.04, "unenhanced_sommerfeld_coefficient_mJ_per_K2_per_mol_of_atoms": 0.1, "density_g_per_cm3": 5.09, "volume_Å3_per_atom": 24.06, "magnetic_order": "none", "dimensions_of_bonding": 2, "is_polar": false, "nearest_neighbours_Å": {"Ge–Ge": 2.44, "Ge–As": 2.45}, "neighbours": {"Ge": "1 Ge at 2.44 Å and 3 As at 2.45 Å [GeAs₃, with angles of 101°]", "As": "3 Ge at 2.45 Å"}, "lowest_mixture_of_other_formulas": [{"formula": "GeAs2", "space_group": "Pbam", "share_of_atoms": 0.75, "formation_energy_eV_per_atom": -0.059, "structure_is_from": "the Materials Project"}, {"formula": "Ge", "share_of_atoms": 0.25}], "energy_above_that_mixture_meV_per_atom": 19}, "measured": ["Measured on GeAs (monoclinic layered, C2/m): band gap 0.8 eV (single crystal, 77 K, scanning tunnelling spectroscopy).", "Measured on GeAs (tetragonal high-pressure phase (distorted NaCl), quenched, I4mm): density 6.1 g/cm³ (X-ray density)."], "notes_on_the_results": {"notes": ["Through its 3 As, Ge shares corners with 6 Ge (Ge–As–Ge 101°).", "The strongest bonds, judged by their lengths, form layers, and the shortest contact between those is As–As at 3.82 Å.", "The formation energy is relative to diamond Ge and grey As.", "The crystal lies 31 meV per atom above another structure of this formula, one from the Materials Project in space group C2/m. That structure has a formation energy of −0.056 eV per atom and 23.5 Å³ per atom, and is listed with 12 atoms in its primitive cell. On its own mesh of k-points, that structure's gap is 0.8 eV in r²SCAN+rVV10 (a full calculation, which looks between those k-points, may find it up to 1 eV narrower, or closed). The Materials Project or the COD lists a sample in that space group.", "No moments survive from a start with parallel spins.", "It has no gap, as the valence and conduction bands overlap, by at least 0.29 eV."]}, "run_times": {"relaxation_and_ground_state": ["The learned potential PET-MAD, first guess at the structure, which DFT may not use (4 atoms): 10 s on 4 vCPUs (Intel Xeon).", "r²SCAN+rVV10 single point, 3 runs (4 atoms): from 4 s (196 k-points, light settings) to 10 s (100 k-points, spin-polarised) on 4 vCPUs (Intel Xeon), summing to 20 s.", "r²SCAN+rVV10 relaxation, 3 runs (4 atoms): from 7 s (242 k-points, 6 steps) to 15 s (100 k-points, 8 steps) on 4 vCPUs (Intel Xeon), summing to 31 s.", "r²SCAN+rVV10 relaxation (4 atoms, 2,700 k-points, 6 steps): 23 s on 16 vCPUs (Intel Xeon).", "r²SCAN+rVV10 single point with band energies, 2 runs (4 atoms, 512 k-points): 11 s (bands at 9 k-points) and 21 s (bands at 267 k-points) on 4 vCPUs (Intel Xeon).", "r²SCAN+rVV10 single point with band energies (4 atoms, 512 k-points, bands at 968 k-points): 13 s on 16 vCPUs (Intel Xeon).", "Together these used 16 vCPU-minutes."]}}